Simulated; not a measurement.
{"formula": "Na3Sc3TeSe8", "space_group": "R-3m", "property": "Bader charges", "method": {"name": "r²SCAN+rVV10, with Bader's analysis of the density", "program": "our DFT code", "known_error": "In our tests on over 100 crystals, our DFT code's and VASP's mean charges of an element differed by 0.01 e in the median, and by about 0.3 e at most, in perchlorates, where our DFT code's match a calculation with all the electrons."}, "notes": ["Sites are numbered by element in the order of the structure's list, and are given only where an element's atoms differ by 0.05 e or more.", "A Bader charge is not an oxidation state: in a salt it's usually smaller, and in an alloy it also counts how the atoms share the space.", "Our own script averages the atoms' charges, and gives any maximum of the density on a bond between two like atoms of a non-metal or metalloid to those atoms.", "The values leave out spin–orbit coupling.", "The remaining notes are on the crystal's structure and ground state.", "The gap in r²SCAN+rVV10 is typically 20 to 30% too narrow, by our tests."], "structure": {"cell": {"a": 7.845, "c": 20.523}, "sites": [["Na", "9d", 0.5, 0, 0.5], ["Sc", "9e", 0.5, 0, 0], ["Te", "3a", 0, 0, 0], ["Se", "6c", 0, 0, 0.2597], ["Se", "18h", 0.1623, 0.8377, 0.5916]], "relaxed_in": "r²SCAN+rVV10", "starting_structure": "a calculated one from the Alexandria database"}, "values": {"mean_charges_e": {"Na": 0.86, "Sc": 1.81, "Te": 0.95, "Se": -1.12}, "charges_of_unlike_sites_e": {"Se1": -1.34, "Se2": -1.05}, "mean_basin_volumes_Å3": {"Na": 9.4, "Sc": 10.8, "Te": 21.4, "Se": 35.3}}, "ground_state": {"method": "r²SCAN+rVV10", "program": "our DFT code", "energy_above_hull_meV_per_atom": 6, "magnetic_order": "none"}, "run_times": {"this_property": ["Our DFT code, r²SCAN+rVV10 single point with Bader charges (15 atoms, 5×5×5 k-mesh): 47 s on 4 vCPUs (Intel Xeon)."]}}